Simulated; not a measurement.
{"formula": "YSbO4", "space_group": "P-1", "property": "dielectric response", "method": {"name": "r²SCAN perturbation theory, at 0 K", "program": "dft", "known_error": "In our tests against measurements, in r²SCAN, electronic permittivities of main-group and closed-shell compounds were typically 4% too high (65 crystals), and static ones under 20 were 4% off (85, mostly measured at room temperature)."}, "notes": ["The indices and the reflectance, at normal incidence, hold well below the gap and above the vibrations, and the polarisability is by Clausius and Mossotti's relation. A single permittivity is a mean over directions, and the single index and the reflectance follow from the mean electronic permittivity. The principal indices are listed lowest first, and the birefringence is their spread.", "Tensors have x along a and y in the plane of a and b, and a Born tensor is that of the atom at its site's listed position, with a row for each direction of the field. An element's sites are numbered in the structure's order.", "The listed frequencies are harmonic, at Γ and transverse, with each degenerate set given once. Stability away from Γ wasn't calculated.", "The values leave out spin–orbit coupling.", "The remaining notes are on the crystal's structure and ground state.", "The gap in r²SCAN is typically 20 to 30% too narrow, by our tests."], "caution": "Some of these results are doubtful; see the notes after them.", "values": {"static_permittivity": 13.9, "electronic_permittivity": 4.01, "ionic_permittivity": 9.85, "refractive_index": 2.0, "principal_refractive_indices": [1.973, 2.012, 2.025], "birefringence": 0.052, "reflectance_below_the_gap": 0.112, "electronic_polarisability_Å3_per_formula_unit": 8.97, "static_permittivity_tensor": [[14.4, -0.2, 0], [-0.2, 13.0, -1.1], [0, -1.1, 14.2]], "electronic_permittivity_tensor": [[4.1, 0.01, -0.01], [0.01, 4.01, -0.07], [-0.01, -0.07, 3.94]], "born_charges_e": [{"site": "Y1", "mean": 3.87, "tensor": [[4.06, 0.06, -0.03], [0, 3.88, 0], [-0.26, -0.06, 3.66]]}, {"site": "Y2", "mean": 3.87, "tensor": [[4.11, -0.07, -0.05], [-0.01, 3.81, 0.06], [0.15, 0.05, 3.68]]}, {"site": "Sb1", "mean": 4.97, "tensor": [[5.03, 0.17, 0.32], [-0.56, 5.07, -0.09], [-0.09, -0.13, 4.8]]}, {"site": "Sb2", "mean": 4.9, "tensor": [[4.95, -0.16, -0.28], [0.57, 5.03, -0.16], [0.14, -0.13, 4.73]]}, {"site": "O1", "mean": -2.24, "tensor": [[-2.45, 0.29, -0.3], [0.32, -2.35, 0.18], [-0.3, 0.18, -1.92]]}, {"site": "O2", "mean": -2.32, "tensor": [[-2.26, -0.24, -0.03], [-0.24, -1.93, -0.06], [-0.02, 0.05, -2.76]]}, {"site": "O3", "mean": -2.08, "tensor": [[-2.32, -0.28, 0.58], [-0.23, -1.46, -0.08], [0.74, -0.06, -2.45]]}, {"site": "O4", "mean": -2.18, "tensor": [[-2.01, 0.08, -0.35], [-0.05, -3.07, 0.08], [-0.32, 0.02, -1.47]]}, {"site": "O5", "mean": -2.16, "tensor": [[-1.93, -0.09, 0.36], [0.04, -3.04, 0.07], [0.35, -0.04, -1.51]]}, {"site": "O6", "mean": -2.12, "tensor": [[-2.36, 0.3, -0.54], [0.27, -1.48, -0.13], [-0.67, -0.12, -2.51]]}, {"site": "O7", "mean": -2.23, "tensor": [[-2.47, -0.34, 0.42], [-0.37, -2.51, 0.11], [0.41, 0.12, -1.71]]}, {"site": "O8", "mean": -2.28, "tensor": [[-2.34, 0.27, -0.08], [0.26, -1.95, 0.01], [-0.13, 0.11, -2.54]]}], "infrared_active_frequencies_cm-1": [115, 139, 160, 173, 190, 194, 223, 225, 227, 234, 240, 285, 292, 294, 306, 316, 337, 364, 396, 420, 429, 457, 461, 485, 523, 564, 585, 629, 680, 693, 715, 745, 785], "permittivity_that_each_adds": [0.39, 1.24, 1.04, 0.75, 0.29, 0.09, 0.02, 0.02, 0.07, 0.12, 0.08, 0.41, 0.61, 0.56, 0.17, 0.11, 0.12, 1.05, 0.33, 0.08, 0.55, 0.25, 0.61, 0.11, 0.22, 0.13, 0.05, 0.04, 0.09, 0.17, 0.05, 0.02, 0.01], "other_optical_frequencies_cm-1": [94, 108, 123, 135, 149, 160, 177, 182, 198, 200, 206, 249, 251, 290, 301, 316, 329, 343, 369, 382, 389, 401, 436, 456, 480, 486, 499, 538, 560, 573, 624, 667, 688, 701, 729, 777], "highest_polar_longitudinal_frequency_cm-1": 800}, "structure": {"cell": {"a": 5.35, "b": 7.482, "c": 7.589, "alpha": 81.04, "beta": 88.25, "gamma": 89.72}, "sites": [["Y", "2i", 0.2149, 0.3926, 0.3435], ["Y", "2i", 0.2655, 0.8885, 0.3651], ["Sb", "2i", 0.2379, 0.3047, 0.8364], ["Sb", "2i", 0.2749, 0.8072, 0.8364], ["O", "2i", 0.0078, 0.8807, 0.6703], ["O", "2i", 0.0382, 0.3261, 0.6152], ["O", "2i", 0.0876, 0.8082, 0.0641], ["O", "2i", 0.1304, 0.5605, 0.8316], ["O", "2i", 0.3862, 0.0596, 0.8284], ["O", "2i", 0.4028, 0.3044, 0.0668], ["O", "2i", 0.4722, 0.6225, 0.3153], ["O", "2i", 0.4901, 0.8241, 0.613]], "relaxed_in": "r²SCAN", "starting_structure": "a calculated one from the Materials Project"}, "ground_state": {"method": "r²SCAN", "program": "dft", "energy_above_hull_meV_per_atom": 0, "magnetic_order": "none"}, "notes_on_the_results": {"notes": ["The k-mesh may be coarse for the vibrations. It wasn't refined further, since a small error in their forces would change the static permittivity by under 4%.", "Of the 9.85 that the ions add to the mean permittivity, 1.24 comes from the vibration at 139 cm⁻¹ (kinetic energy 51% Y, 33% O and 17% Sb), 1.05 from that at 364 cm⁻¹ (90% O) and 1.04 from that at 160 cm⁻¹ (56% O, 30% Y and 14% Sb). The lowest vibration that adds 0.1 or more is at 115 cm⁻¹ (71% Y and 27% O), and adds 0.39. The polar vibrations' mean frequency, weighted by what each adds and taken over inverse squares, is 212 cm⁻¹.", "The lowest optical vibration's kinetic energy is 59% Y, 27% Sb and 14% O, and the highest one's 98% O.", "The structure's symmetry forbids piezoelectricity."]}, "run_times": {"this_property": ["r²SCAN DFPT Γ-point phonons, permittivity and Born charges with their ground state (24 atoms, 36 k-points, further k-points of its own for the field's response): 49 s on 16 vCPUs (AMD EPYC)."]}}